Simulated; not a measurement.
{"material": "amorphous Ge₄₄Se₃₅Te₂₁", "nominal_atomic_percent": {"Ge": 44.0, "Se": 35.0, "Te": 21.0}, "how_its_cells_were_made": "A learned potential (a NEP) cooled 6 melts of about 100 atoms (starting temperature 1200 K) at 0.7 K/ps, under 0.3 GPa, and another, PET-MAD, annealed them. VASP, in r²SCAN+rVV10 without spin, then relaxed each glass's atoms and volume at 0 K. The melts were cooled under a load, which was chosen to bring six trial glasses near their measured densities. So fast a quench leaves more disorder than a real glass has, and the composition may really crystallise or unmix.", "cell": "Number 4 of 6. One cell's values scatter about the glass's.", "atoms_in_the_cell": {"Ge": 44, "Se": 35, "Te": 21}, "structure": {"method": "A learned potential's quench, last relaxed in r²SCAN+rVV10 by our DFT code.", "cubic_cell_side_angstrom": 14.19, "positions_angstrom": {"Ge": [[10.65, 11.08, 7.48], [12.43, 13.63, 2.35], [8.11, 5.95, 0.95], [13.29, 1.89, 5.54], [1.59, 6.52, 2.14], [4.33, 7.62, 4.31], [6.22, 6.35, 9.49], [5.59, 9.52, 11.48], [4.88, 2.52, 3.56], [0.08, 6.35, 12.27], [0.52, 7.86, 5.29], [1.88, 9.36, 11.92], [2.89, 8.57, 8.44], [0.52, 0.42, 7.98], [1.75, 4.27, 0.8], [3.52, 4.7, 7.58], [2.41, 3.52, 11.36], [9.74, 8.87, 1.53], [13.17, 13.96, 0.01], [8.91, 7.57, 11.94], [7.7, 1.02, 5.85], [3.84, 0.14, 6.17], [2.72, 12.07, 10.29], [6.06, 0.42, 13.33], [7.61, 5.08, 5.33], [12.96, 12.19, 10.3], [11.35, 5.42, 10.05], [6.63, 11.77, 11.98], [5.39, 3.76, 13.84], [7.54, 11.63, 5.9], [12.59, 1.67, 11.09], [6.51, 8.89, 0.05], [9.98, 13.73, 12.52], [9.06, 13.18, 2.92], [1.65, 5.79, 10.47], [9.57, 3.24, 5.67], [12.79, 8.34, 8.52], [7.88, 3.49, 9.17], [7.49, 0.4, 10.13], [12.76, 5.74, 5.14], [1.94, 14.14, 2.25], [4.8, 13.1, 4.07], [10.85, 5.26, 2.4], [1.78, 10.1, 2.61]], "Se": [[9.36, 4.58, 11.01], [1.27, 0.41, 0.01], [13.92, 4.46, 13.59], [7.52, 8.55, 10.09], [0.19, 13.4, 3.69], [8.6, 12.34, 10.68], [9.31, 13.2, 5.44], [9.28, 1.97, 7.72], [4.74, 7.03, 7.58], [0.81, 10.32, 10.02], [6.83, 6.54, 13.18], [5.26, 13.74, 11.2], [11.95, 1.7, 13.43], [6.28, 11.19, 3.95], [7.97, 5.56, 7.76], [0.54, 8.33, 13.56], [10.91, 0.2, 10.28], [13.04, 3.7, 9.88], [8.84, 9.72, 13.5], [3.16, 11.1, 12.75], [6.31, 0.65, 3.11], [11.8, 3.84, 6.45], [12.18, 7.12, 11.5], [7.5, 7.81, 2.35], [14.06, 8.14, 2.88], [10.44, 6.62, 0.38], [3.33, 5.06, 13.19], [1.11, 2.48, 7.04], [6.87, 12.58, 0.06], [3.6, 12.46, 2.06], [12.53, 0.14, 7.16], [2.58, 1.75, 3.7], [3.27, 7.62, 10.84], [4.27, 1.59, 0.07], [11.01, 6.72, 8.08]], "Te": [[8.07, 1.84, 12.52], [2.0, 12.6, 7.16], [5.1, 4.72, 2.23], [11.21, 11.4, 2.66], [11.17, 9.99, 9.92], [4.76, 10.6, 9.14], [2.26, 5.75, 4.64], [0.67, 6.4, 8.14], [4.5, 3.24, 9.66], [6.2, 13.43, 7.39], [2.77, 9.72, 5.17], [12.48, 11.79, 12.94], [13.18, 4.31, 2.84], [8.58, 9.47, 6.7], [12.81, 9.84, 6.34], [8.88, 3.57, 1.85], [10.38, 6.81, 4.41], [3.64, 8.25, 1.65], [10.71, 1.27, 3.2], [0.73, 0.49, 10.66], [5.56, 3.29, 6.04]]}}, "density": {"method": "The volume that VASP's r²SCAN+rVV10 gave after the learned potential's quench.", "known_error": "It was about 4% under the measured density in 32 chalcogenide glasses and films.", "g_per_cm3": 5.02}, "thermal_conductivity": {"method": "Calculated by the harmonic theory of Allen and Feldman, in r²SCAN+rVV10 without spin, by our plane-wave PAW DFT code. That relaxed the cell's atoms again at its volume, to 0.003 eV/Å, and found its force constants by perturbation theory, at 300 eV and Γ. They were interpolated to 4×4×4 wavevectors, with the long-ranged forces of the Born charges. A mode's diffusivity sums its couplings to the others by the heat flux, and we gave that sum's delta function a Gaussian's standard deviation of 0.37 meV, which is four spacings of the lower half of the modes. The modes have Bose–Einstein statistics, and the structure is frozen at every temperature. Anharmonicity, the long free paths of sound waves, any electrons' heat and a film's interfaces are left out.", "known_error": "It usually reads low, and it failed its check on changes. For about 35 chalcogenide glasses and films at room temperature, it gave a median of about 0.75 of the measured value, and 0.6 to 1.15 for eight in ten. Most bulk selenides read about 0.7, as did Ge₂Sb₂Te₅, the best-measured film, while one laboratory's films and two Te-rich glasses mostly read high. It followed the changes among bulk Ge–Ga–Se glasses, but among like tellurides it did worse than assuming none. Other temperatures are unchecked, and many such glasses soften or crystallise below 600 K.", "at_300_k_w_per_m_k": 0.165, "along_x_y_and_z_at_300_k_w_per_m_k": [0.187, 0.157, 0.15], "by_temperature_w_per_m_k": {"100 K": 0.15, "150 K": 0.158, "200 K": 0.162, "250 K": 0.164, "300 K": 0.165, "400 K": 0.165, "500 K": 0.166, "600 K": 0.166}}, "dielectric_response": {"method": "Perturbation theory in r²SCAN+rVV10 by our DFT code, on one shifted k-point, with the ions' part from the harmonic modes at Γ. One soft mode can dominate that part in a cell.", "known_error": "These weren't checked against measurements, and defect levels in a quenched cell's gap can inflate them. In 99 chalcogenide cells the electronic constant was a median 6% above that of a method in VASP, and the static one 9%. In this cell, the program warned that the k-points may be too few for this response.", "electronic_dielectric_constant": 13.6, "static_dielectric_constant": 24.4, "mean_born_charges_e": {"Ge": 2.36, "Se": -1.98, "Te": -1.65}}, "run_times": ["r²SCAN+rVV10 relaxation, perturbation theory with a field and Allen–Feldman sums in our DFT code (100 atoms): 999 s on 16 vCPUs (AMD EPYC)."]}